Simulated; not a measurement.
{"formula": "Rh3Zn5", "space_group": "I4/mmm", "property": "relaxed structure and formation energy", "method": {"name": "r²SCAN", "program": "dft", "known_error": "On alloys and other crystals with few anions or none in our tests, it missed measured formation enthalpies by 0.05 eV per atom and volumes by 1.5% on average. Its competing phases and elements may have used any of our builds. Put on one zero, their energies agreed within 0.13 meV per atom in nine of ten, but about one magnetic run in fifty ended in another state."}, "notes": ["A learned potential took the relaxation's first steps, and DFT finished it. No distortion of lower symmetry was looked for, except any that an order of spins or orbitals brings, so the crystal may be unstable against one.", "The hull is built from a list of measured and predicted phases of these elements, in the same method. Most of those were relaxed by a learned potential and then loosely by DFT, which in a few left the potential's cell as it was.", "In our tests the cohesive energies of 22 transition metals missed by 0.4 eV per atom on average, and a compound carries its elements' errors in proportion.", "The states at the Fermi level are averaged over about 0.1 eV.", "A label such as Rh1 counts that element's sites, in the structure's order.", "The formation energy is relative to fcc Rh and hcp Zn."], "structure": {"cell": {"a": 4.259, "c": 11.795}, "sites": [["Rh", "2a", 0, 0, 0], ["Rh", "4e", 0, 0, 0.2529], ["Zn", "2b", 0, 0, 0.5], ["Zn", "8g", 0, 0.5, 0.1283]], "relaxed_in": "r²SCAN", "before_relaxation": {"source": "a calculated one from the Alexandria database", "space_group": "Fmmm", "cell": {"a": 6.071, "b": 6.159, "c": 11.909}, "sites": [["Rh", "4a", 0, 0, 0], ["Rh", "8i", 0, 0, 0.2528], ["Zn", "4b", 0, 0, 0.5], ["Zn", "16j", 0.25, 0.25, 0.1283]]}}, "values": {"formation_energy_eV_per_atom": -0.413, "energy_above_hull_meV_per_atom": 25, "cohesive_energy_eV_per_atom": 3.37, "band_gap_eV": 0.0, "states_at_fermi_level_per_eV_per_atom": 0.24, "unenhanced_sommerfeld_coefficient_mJ_per_K2_per_mol_of_atoms": 0.56, "density_g_per_cm3": 9.87, "volume_Å3_per_atom": 13.37, "magnetic_order": "none", "dimensions_of_bonding": 3, "is_polar": false, "nearest_neighbours_Å": {"Rh–Zn": 2.55, "Zn–Zn": 2.61}, "neighbours": {"Rh1": "12 Zn (8 at 2.61 and 4 at 3.01 Å) and 2 Rh at 2.98 Å", "Rh2": "9 Zn (4 at 2.55, 4 at 2.59 and 1 at 2.91 Å) and 5 Rh (1 at 2.98 and 4 at 3.01 Å)", "Zn1": "8 Zn at 2.61 Å and 6 Rh (2 at 2.91 and 4 at 3.01 Å)", "Zn2": "6 Rh (2 at 2.55, 2 at 2.59 and 2 at 2.61 Å) and 8 Zn at 2.61 to 3.03 Å"}, "lowest_mixture_of_other_formulas": [{"formula": "RhZn2", "space_group": "Cmcm", "share_of_atoms": 0.562, "formation_energy_eV_per_atom": -0.428, "structure_is_from": "Alexandria"}, {"formula": "Rh3Zn4", "space_group": "R-3", "share_of_atoms": 0.438, "formation_energy_eV_per_atom": -0.451, "structure_is_from": "Alexandria"}], "energy_above_that_mixture_meV_per_atom": 25}, "notes_on_the_results": {"notes": ["The crystal's relaxation began in space group Fmmm with 8 atoms in the primitive cell, and ended within 0.03 Å of the higher symmetry of space group I4/mmm.", "Another structure of this formula, one from Alexandria in space group Cmmm, lies 22 meV per atom below the crystal. That structure has a formation energy of −0.435 eV per atom and 13.4 Å³ per atom, and is listed with 8 atoms in its primitive cell. On its own mesh of k-points, that structure's gap is zero in r²SCAN.", "No lower state came from starting with parallel spins."]}, "run_times": {"relaxation_and_ground_state": ["The learned potential PET-MAD, first guess at the structure, which DFT may not use (8 atoms): 13 s on 4 vCPUs (Intel Xeon).", "r²SCAN single point, 5 runs (8 atoms): from 7 s (288 k-points, light settings) to 13 s (864 k-points) on 4 vCPUs, summing to 48 s.", "r²SCAN relaxation (8 atoms, 400 k-points, 6 steps): 7 s on 16 vCPUs (AMD EPYC).", "r²SCAN single point with band energies (8 atoms, 400 k-points, bands at 184 k-points): 20 s on 4 vCPUs (AMD EPYC).", "Together these used 7.3 vCPU-minutes."]}}